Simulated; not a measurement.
{"formula": "Cd4BeS5", "space_group": "I-4", "property": "point defect", "of": {"defect": "interstitial Cd"}, "method": {"name": "HSE06 supercell at one k-point, with the atoms held where r²SCAN left them after a search in PBEsol, and corrected for its size", "program": "VASP 6.6.1, with our DFT code for the band gap and the permittivities, and pydefect 0.10.1 for the correction"}, "notes": ["Charges from +2 to 0 were calculated, in a supercell of 50 atoms whose images lie 10.6 Å apart. There, at one mean-value k-point, away from Γ, VASP relaxed seven defect structures with PBEsol, and then, with r²SCAN, the best at each charge that the defect held. A relaxation stops, often at its first step in the second functional, once it is predicted to gain under 4 meV more in the first or 8 meV in the second, and that gain is counted. One that runs out of steps may have up to 50 meV left. The size correction (after Kumagai and Oba) uses a static permittivity of 9.1.", "Each charge's spin was chosen at a k-point that splits degenerate levels, and in PBEsol unless another came close there, so a higher one may be the true one. Only its likeliest places were calculated, so a lower one may have been missed. Only the nearest neighbours are listed, so longer bonds may be left out.", "The remaining notes are on the crystal's structure and ground state.", "The gap in r²SCAN is typically 20 to 30% too narrow, by our tests."], "caution": "Some of these results are doubtful; see the notes after them.", "values": {"host_band_gap_eV": 2.6, "stable_charges": [2, 1, 0], "further_charges_may_be_stable": true, "transition_levels": [{"charges": "+2/+1", "above_valence_band_eV": 2.18, "below_conduction_band_eV": 0.41}, {"charges": "+1/0", "above_valence_band_eV": 2.35, "below_conduction_band_eV": 0.24}]}, "structure": {"cell": {"a": 8.922, "c": 5.691}, "sites": [["Cd", "8g", 0.1045, 0.2902, 0.4999], ["Be", "2a", 0, 0, 0], ["S", "2c", 0, 0.5, 0.25], ["S", "8g", 0.0837, 0.8217, 0.786]], "relaxed_in": "r²SCAN", "starting_structure": "a calculated one, made by putting other elements into a structure from the Materials Project or the Crystallography Open Database and relaxing it with the learned potential PET-OMat"}, "ground_state": {"method": "r²SCAN", "program": "our DFT code", "energy_above_hull_meV_per_atom": 25, "magnetic_order": "none"}, "notes_on_the_results": {"notes": ["VASP then ran HSE06 on four of the defect's structures and on the perfect cell, with the atoms held. Those are the states that were stable in r²SCAN or might become so, and the hybrid hasn't tested any other charge. The valence-band top is the perfect cell's highest level, moved by r²SCAN's step from its k-point to the true top, and the gap of 2.6 eV is HSE06's by our DFT code.", "As the Fermi level rises through the gap, the defect's charge goes from +2 to +1, then 0. (+2/+1) lies 2.18 eV above the valence-band top and 0.41 eV below the conduction-band bottom. (+1/0) lies 2.35 eV above the valence-band top and 0.24 eV below the conduction-band bottom. No negative state was found to be stable in the gap.", "Counting from the valence-band top, the study from r²SCAN's energies, in the same gap, has (+2/+1) at 1.90 eV; (+1/0) unsettled at 2.53 eV. That study's energy at a charge of +1 isn't plain r²SCAN's, whose self-interaction tends to spread a carrier. The trapped electron's energy is taken from its orbital, as calculated in the same structure without that carrier. Not all of that study's levels are settled.", "At a charge of +2, it has 6 S at 2.70 to 2.88 Å and 4 Cd at 2.91 Å. At a charge of +1, with one unpaired electron and 37% of the atoms' spin on one Cd, it has 4 Cd at 2.81 Å and 6 S at 2.82 to 3.00 Å. At a charge of 0, it has 4 Cd at 2.74 Å and 6 S at 2.91 to 3.09 Å.", "With self-interaction taken out, the study in r²SCAN traps an electron 0.70 eV from the conduction-band bottom, at a charge of +1. Methods can differ by half an eV or more on such a carrier, even on one structure.", "No run was made at a negative charge, since the search stops where PBEsol shows no level of the defect's own for more electrons, so such a state isn't ruled out.", "The charge +1 is stable by only 0.08 eV, which is within this method's error, so it may not be stable at all. HSE06 often makes so wide a gap too narrow, by a few tenths of an eV or, in the widest, by over 2 eV, so levels may lie further from one edge or both than is given, and one just inside the true gap may be missed."], "on_the_method": {"known_error": "This sort of defect wasn't checked systematically, but donors' levels deeper than 0.1 eV were 0.3 eV from measured ones on average, and anion vacancies' 0.5 eV."}}, "run_times": {"this_property": ["Our DFT code, r²SCAN single point (10 atoms, 45 k-points): 7 s on 4 vCPUs (Intel Xeon 6975P-C).", "Our DFT code, HSE06 single point (10 atoms, 45 k-points): 35 s on 16 vCPUs (AMD EPYC).", "Our DFT code, r²SCAN single point with band energies (10 atoms, 5×5×5 k-mesh, bands at 4 k-points): 13 s on 4 vCPUs (AMD EPYC).", "Our DFT code, r²SCAN DFPT Γ-point phonons, permittivity and Born charges with their ground state (10 atoms, 81 k-points, further k-points of its own for the field's response): 49 s on 16 vCPUs (AMD EPYC).", "pydefect, finite-size charge corrections, 14 runs: 2 to 5 s each on 4 vCPUs (AMD EPYC), summing to 42 s.", "Its runs, timed or not, include those on the perfect crystal, and the semilocal search for the defect's structures."]}}